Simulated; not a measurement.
{"formula": "TaCr3Al2C2", "space_group": "P3m1", "property": "relaxed structure and formation energy", "method": {"name": "r²SCAN", "program": "dft", "known_error": "On magnetic metals in our tests, it missed measured formation enthalpies by 0.08 eV per atom and volumes by 2% on average. Its competing phases and elements may have used any of our builds. Put on one zero, their energies agreed within 0.13 meV per atom in nine of ten, but about one magnetic run in fifty ended in another state."}, "notes": ["A learned potential took the relaxation's first steps, and DFT finished it. No distortion of lower symmetry was looked for, except any that an order of spins or orbitals brings, so the crystal may be unstable against one.", "The values with spin–orbit coupling rest on a further run, with no atom moved and the spins started along c. All the others leave it out.", "The hull is built from a list of measured and predicted phases of these elements, in the same method. Most of those were relaxed by a learned potential and then loosely by DFT, which in a few left the potential's cell as it was.", "In our tests the cohesive energies of 22 transition metals missed by 0.4 eV per atom on average, and a compound carries its elements' errors in proportion.", "The states at the Fermi level are averaged over about 0.1 eV.", "A label such as Cr1 counts that element's sites, in the structure's order.", "The formation energy is relative to bcc Ta, antiferromagnetic bcc Cr, fcc Al and graphite.", "Our list of phases has no other structure of this formula, so none was compared.", "r²SCAN puts the magnetic metals Cr, Fe and Co too low in energy beside many of their compounds, so one that has been made can seem unstable, most of all where that element is among its competing phases. In our tests, the formation energies of CoSb, Co₂P, Zr₂Co, HfCo₂, FeGe, FeSi and Cr₃Si lay about 0.1 to 0.2 eV per atom above measured ones, but those of Pt's alloys with Cr or Fe (CrPt₃, FePt, FePt₃ and Fe₃Pt) lay about as far below.", "r²SCAN can give a metal moments that are too large, or that the real one lacks, and can choose the wrong order."], "caution": "Some of these results are doubtful; see the notes after them.", "structure": {"cell": {"a": 2.929, "c": 13.09}, "sites": [["Ta", "1a", 0, 0, 0], ["Cr", "1a", 0, 0, 0.3332], ["Cr", "1b", "1/3", "2/3", 0.4961], ["Cr", "1b", "1/3", "2/3", 0.8166], ["Al", "1a", 0, 0, 0.6549], ["Al", "1b", "1/3", "2/3", 0.1753], ["C", "1c", "2/3", "1/3", 0.4139], ["C", "1c", "2/3", "1/3", 0.8962]], "relaxed_in": "r²SCAN", "before_relaxation": {"source": "a calculated one from the Open Quantum Materials Database", "space_group": "P3m1", "cell": {"a": 2.93, "c": 12.969}, "sites": [["Ta", "1a", 0, 0, 0], ["Cr", "1a", 0, 0, 0.3347], ["Cr", "1b", "1/3", "2/3", 0.4942], ["Cr", "1b", "1/3", "2/3", 0.8183], ["Al", "1a", 0, 0, 0.6547], ["Al", "1b", "1/3", "2/3", 0.1785], ["C", "1c", "2/3", "1/3", 0.4148], ["C", "1c", "2/3", "1/3", 0.8951]]}}, "values": {"formation_energy_eV_per_atom": -0.2, "energy_above_hull_meV_per_atom": 92, "cohesive_energy_eV_per_atom": 5.3, "band_gap_eV": 0.0, "states_at_fermi_level_per_eV_per_atom": 0.51, "unenhanced_sommerfeld_coefficient_mJ_per_K2_per_mol_of_atoms": 1.2, "density_g_per_cm3": 7.08, "volume_Å3_per_atom": 12.16, "magnetic_order": "antiferromagnetic", "kind_of_order_is_decided_in_this_method": true, "net_moment_μB_per_formula_unit": 0.0, "formation_energy_with_spin_orbit_eV_per_atom": -0.202, "band_gap_with_spin_orbit_eV": 0.0, "states_at_fermi_level_with_spin_orbit_per_eV_per_atom": 0.51, "dimensions_of_bonding": 3, "is_polar": true, "nearest_neighbours_Å": {"Cr–C": 1.99, "Ta–C": 2.17, "Cr–Al": 2.67}, "neighbours": {"Ta": "3 C at 2.17 Å, 3 Al at 2.85 Å, 6 Ta at 2.93 Å and 3 Cr at 2.94 Å", "Cr1 and Cr2": "3 C at 1.99 to 2.00 Å, 3 Al at 2.67 to 2.68 Å and 9 Cr at 2.72 to 2.93 Å", "Cr3": "3 C at 1.99 Å, 3 Al at 2.71 Å, 6 Cr at 2.93 Å and 3 Ta at 2.94 Å", "Al1": "6 Cr (3 at 2.68 and 3 at 2.71 Å) and 6 Al at 2.93 Å [anticuboctahedron]", "Al2": "3 Cr at 2.67 Å, 3 Ta at 2.85 Å and 6 Al at 2.93 Å [anticuboctahedron]", "C1": "6 Cr (3 at 1.99 and 3 at 2.00 Å) [CCr₆ octahedron, angles 86 to 95°]", "C2": "3 Cr at 1.99 Å and 3 Ta at 2.17 Å [CCr₃Ta₃ octahedron, angles 85 to 95°]"}, "lowest_mixture_of_other_formulas": [{"formula": "CrAl", "space_group": "Pm-3m", "share_of_atoms": 0.417, "formation_energy_eV_per_atom": -0.232, "structure_is_by_analogy": true}, {"formula": "TaC", "space_group": "Fm-3m", "share_of_atoms": 0.25, "formation_energy_eV_per_atom": -0.688, "structure_is_from": "the Materials Project"}, {"formula": "Cr4Al", "space_group": "I4/m", "share_of_atoms": 0.208, "formation_energy_eV_per_atom": -0.113, "structure_is_from": "Alexandria"}, {"formula": "C", "share_of_atoms": 0.125}], "energy_above_that_mixture_meV_per_atom": 92}, "notes_on_the_results": {"notes": ["Through its 3 C, Ta shares edges with 3 Cr, and corners with 6 Ta (Ta–C–Ta 85°) and 3 Cr. Through their 3 C, Cr1 and Cr2 each share edges with 3 Cr, and corners with 9 Cr (Cr–C–Cr 94 to 180°). Through its 3 C, Cr3 shares edges with 3 Ta, and corners with 3 Ta and 6 Cr (Cr–C–Cr 95°). That count leaves out Al.", "In its magnetic order, a distortion strains the crystal by up to 0.6% and shifts atoms by up to 0.04 Å, which is averaged out in the structure that is given."]}, "run_times": {"relaxation_and_ground_state": ["The learned potential PET-OMat, first guess at the structure, which DFT may not use (8 atoms): 13 s on 4 vCPUs (AMD EPYC).", "r²SCAN single point, 15 runs (8 atoms): from 8 s (432 k-points, light settings) to 40 s (972 k-points, spin-polarised) on 4 vCPUs, summing to 4.2 min.", "r²SCAN single point, 14 runs (16 atoms, spin-polarised): from 9 s (225 k-points, light settings) to 55 s (288 k-points, light settings) on 16 vCPUs (AMD EPYC), summing to 6.5 min.", "r²SCAN relaxation, 8 runs (spin-polarised): from 9 s (8 atoms, 432 k-points, 6 steps) to 51 s (16 atoms, 240 k-points, 6 steps) on 16 vCPUs (AMD EPYC), summing to 3.8 min.", "r²SCAN single point, 3 runs (16 atoms, spin-polarised, light settings): from 32 s (288 k-points) to 2.8 min (216 k-points) on 16 vCPUs (AMD EPYC), summing to 5.9 min.", "r²SCAN single point (8 atoms, 972 k-points, spin-polarised): 64 s on 4 vCPUs (AMD EPYC).", "r²SCAN single point with band energies (16 atoms, 576 k-points, bands at 362 k-points, spin-polarised): 80 s on 16 vCPUs (AMD EPYC).", "r²SCAN single point with density of states (16 atoms, 100 k-points, 800-point k-mesh for the density of states, spin-polarised): 30 s on 16 vCPUs (AMD EPYC).", "r²SCAN+SOC single point with density of states (16 atoms, 100 k-points, 800-point k-mesh for the density of states): 99 s on 16 vCPUs (AMD EPYC).", "Together these used 5.6 vCPU-hours."]}}